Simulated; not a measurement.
{"formula": "TiGe2O6", "space_group": "C2/c", "property": "point defect", "of": {"defect": "F on O's site", "site": ["O", "8f", 0.1418, 0.23, 0.2448]}, "method": {"name": "r²SCAN supercell at one k-point, searched from several starting structures in PBEsol, corrected for its size, and set against HSE06's band edges", "program": "VASP 6.6.1, with our DFT code for the band edges and the permittivity, and pydefect 0.10.1 for the correction"}, "notes": ["Only the nearest neighbours are listed, so longer bonds may be left out.", "The remaining notes are on the crystal's structure and ground state.", "In a wide-gap oxide of Ti, V, Nb, Ta, Mo or W, the gap in r²SCAN is typically 0 to 15% below the measured edge of absorption, by our tests."], "caution": "Some of these results are doubtful; see the notes after them.", "values": {"stable_charges": null, "transition_levels": null, "formation_energy_with_fermi_level_at_valence_band_top_eV": null, "formation_energy_with_fermi_level_in_mid_gap_eV": null}, "structure": {"cell": {"a": 9.969, "b": 8.89, "c": 5.554, "beta": 109.84}, "sites": [["Ti", "4e", 0, 0.1019, 0.25], ["Ge", "8f", 0.2049, 0.4139, 0.2572], ["O", "8f", 0.1075, 0.0681, 0.6251], ["O", "8f", 0.1346, 0.5232, 0.4444], ["O", "8f", 0.1418, 0.23, 0.2448]], "relaxed_in": "r²SCAN", "starting_structure": "a calculated one from the Materials Project"}, "ground_state": {"method": "r²SCAN", "program": "our DFT code", "energy_above_hull_meV_per_atom": 51, "magnetic_order": "none"}, "notes_on_the_results": {"notes": ["Charges from +1 to −3 were calculated, in a supercell of 72 atoms whose images lie 10.0 Å apart. There, at one mean-value k-point, away from Γ, VASP relaxed 21 defect structures with PBEsol, and then, with r²SCAN, the best at each charge that the defect held. A relaxation stops, often at its first step in the second functional, once it is predicted to gain under 4 meV more in the first or 8 meV in the second, and that gain is counted. One that runs out of steps may have up to 50 meV left. The size correction (after Kumagai and Oba) uses a static permittivity of 9.3 to 13.0 by axis. Of three sites it is on the one that is lowest at a charge of +1, by 0.09 and 0.38 eV in PBEsol. Its other charges were started only there, and on another site its levels may differ.", "The band edges are HSE06's, by our DFT code, 5.1 eV apart. Aligned by the mean electrostatic potential, HSE06's valence-band top lies 0.80 eV below r²SCAN's, and its conduction-band bottom 0.53 eV above r²SCAN's, whose gap is 3.80 eV with the supercell's settings. Unless it is said below, a deep level stays put while those edges move, so its depth changes by that edge's shift.", "The defect's levels aren't settled, since at a charge of −3 the whole cell rearranged. Started from the same rearrangement, the perfect supercell gains nothing that matters in PBEsol, so the rearrangement is the defect's own, and reaches too far for this cell.", "The study goes on without counting those runs of the defect, so none of the numbers below is settled. That leaves no calculated state at a charge of −3, though one there may be stable. It may lie far lower, so any formation energy below may be far too high, and any charge beyond those that were calculated is a guess. As the Fermi level rises through the gap, the defect's charge goes from +1 to 0. (+1/0) lies 3.61 eV above the valence-band top and 1.52 eV below the conduction-band bottom: its electron traps itself on a single Ti (one with 1 F and 5 O neighbours). That comes from the closed shell's own orbital, counted from the band edge, which avoids the self-interaction that spreads such a carrier. This level moves with that edge, so HSE06's shift is no part of its depth. A missing state could only deepen the donor level.", "At a charge of +1, it has 1 Ge at 1.85 Å and 1 Ti at 2.08 Å, where O had 1 Ge at 1.74 Å and 1 Ti at 1.82 Å. At a charge of 0 the defect has the trapped electron. 88% of its orbital is on one Ti. The Ti's 5 bonds to O, of 1.80 to 2.07 Å, lengthen by between 0.02 and 0.15 Å, and its bond to F, of 2.08 Å, lengthens by 0.04 Å.", "Formation energy, not settled: −0.43 eV with the Fermi level in mid-gap (−3.00 eV at the valence-band top and 0.61 eV at the conduction-band bottom), under the conditions of growth that favour the defect most, with chemical potentials, counted from the elements at 0 K, of −3.50 eV for F and −2.73 eV for O, in equilibrium with elemental Ge, solid GeO₂ from the Materials Project, solid TiO₂ from the Materials Project and solid TiOF₂ from our own calculations. Where the energy is below zero, the defect would form until it had moved the Fermi level. These energies put the crystal 51 meV per atom above its competing phases of other formulas, so it is taken as level with them, which narrows the chemical potentials' range or fixes them.", "At a charge of 0 the defect can capture a hole from the valence-band top, which frees 3.61 eV. Its luminescence isn't settled, since its levels aren't, so these numbers are only for information. The atoms then move, by 1.7 amu^½ Å in mass-weighted distance, and give 0.88 eV to phonons, so the emission peaks at 2.73 eV. Of that relaxation, 0.35 eV is the correction for the cell's size, mostly for the ions' polarisation beyond it. The motion and its forces are only those within the cell. By the forces that set off that motion, the phonons' mean energy is 82 meV, and so the Huang–Rhys factor is 11. That makes the band 0.63 eV wide at half its height in the cold, and 0.66 eV at 300 K. The two states' parabolas cross 2.1 eV up, which is the classical barrier to capture without light. Any error in HSE06's gap passes into these energies.", "At a charge of −3 at least one starting structure didn't settle, or rearranged the whole cell, and is left out.", "The remaining notes are on the crystal's structure and ground state.", "The crystal's relaxation moved far from the starting structure."], "on_the_method": {"known_error": "Twenty donors' levels were 0.15 eV from measured ones on average, but the seven deeper than 0.1 eV were 0.4 off and the worst 1.4; formation energies were 0.5 eV off for Schottky and Frenkel pairs, nearly all in halides, and a like calculation of neutral oxygen vacancies was 0.8 eV off."}}, "run_times": {"this_property": ["Our DFT code, r²SCAN single point (18 atoms, 36 k-points): 6 s on 4 vCPUs (AMD EPYC).", "Our DFT code, HSE06 single point with band energies (18 atoms, 30 k-points, bands at 3 k-points): 42 s on 16 vCPUs (AMD EPYC).", "Our DFT code, r²SCAN single point with band energies (18 atoms, 90 k-points, bands at 4 k-points): 39 s on 4 vCPUs (AMD EPYC 7R43).", "Our DFT code, r²SCAN DFPT Γ-point phonons, permittivity and Born charges with their ground state (18 atoms, 36 k-points, further k-points of its own for the field's response): 60 s on 16 vCPUs (Intel Xeon).", "pydefect, finite-size charge corrections, 24 runs: 1 to 3 s each on 4 vCPUs, summing to 46 s.", "Its runs, timed or not, include those on the perfect crystal, and any on an element, but not those behind its hull of competing phases."]}}